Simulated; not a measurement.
{"formula": "SiC", "space_group": "R3m", "property": "core-level shift in X-ray photoemission", "of": {"line": "C 1s", "reference": "graphite, in space group 194"}, "method": {"name": "r²SCAN without spin–orbit coupling, with a core electron taken out of one atom in a supercell of 160 atoms, and the valence electrons relaxed (ΔSCF). Our own script subtracts the reference crystal's result", "program": "VASP 6.6.1, with our DFT code and pydefect 0.10.1 for a charged supercell's images", "known_error": "In our tests on 31 lines of mostly covalent crystals with a gap and no oxygen or halogen, it missed the measured shifts by 0.3 eV on average, usually too high, and by about 0.9 in diamond, AlN and ZnS, while in ionic oxides most shifts were about 1 eV too high."}, "notes": ["The hole leaves the supercell charged. The screening part includes a correction of +0.26 eV for its periodic images, with the electrons' permittivity of 6.5 to 6.8 that our DFT code gives in r²SCAN.", "Counted from the valence band's top, as the known error's measurements of such crystals are too, a shift tells as much of that top as of the atom's charge. Counted from the Fermi level, as most spectra are, the line would lie higher by up to that top's real distance from the conduction band. The top is r²SCAN's, whose error differs between kinds of state, so a small shift between two crystals with unlike tops may be the functional's.", "The sites of C are numbered as the structure lists them, and a value without a site is the mean over its atoms.", "A positive shift is a higher binding energy than the reference's. The initial-state part is from the level's depth in the ground state, and the screening part is positive where the hole is screened less well than in the reference. Satellites, vibrations and surfaces are left out.", "The level's depth is from the crystal's own cell, and the screening part from two runs of the supercell with the same settings, with the hole and without. There the hole's atom is a species of its own, and the others may have softer PAW files.", "The reference was calculated at its measured structure.", "The remaining notes are on the crystal's structure and ground state.", "The gap in r²SCAN is typically 20 to 30% too narrow, by our tests."], "structure": {"cell": {"a": 3.078, "c": 37.775}, "sites": [["Si", "3a", 0, 0, 0], ["Si", "3a", 0, 0, 0.1334], ["Si", "3a", 0, 0, 0.2668], ["Si", "3a", 0, 0, 0.5334], ["Si", "3a", 0, 0, 0.7334], ["C", "3a", 0, 0, 0.05], ["C", "3a", 0, 0, 0.1833], ["C", "3a", 0, 0, 0.3167], ["C", "3a", 0, 0, 0.5835], ["C", "3a", 0, 0, 0.7835]], "relaxed_in": "r²SCAN", "starting_structure": "a calculated one from the Materials Project"}, "values": {"binding_energy_from_the_valence_band_top_eV": 281.57, "binding_energy_shift_eV": -2.83, "initial_state_part_eV": -2.67, "screening_part_eV": -0.16, "binding_energy_from_the_valence_band_top_by_site_eV": {"C1": 281.61, "C2": 281.6, "C3": 281.55, "C4": 281.53, "C5": 281.56}, "binding_energy_shift_by_site_eV": {"C1": -2.79, "C2": -2.8, "C3": -2.85, "C4": -2.87, "C5": -2.84}, "initial_state_part_by_site_eV": {"C1": -2.62, "C2": -2.64, "C3": -2.69, "C4": -2.72, "C5": -2.69}, "screening_part_by_site_eV": {"C1": -0.17, "C2": -0.17, "C3": -0.16, "C4": -0.15, "C5": -0.15}, "counted_from": "the valence band's top", "reference_counted_from": "the Fermi level"}, "ground_state": {"method": "r²SCAN", "program": "our DFT code", "energy_above_hull_meV_per_atom": 0, "magnetic_order": "none"}, "run_times": {"this_property": ["Our DFT code, r²SCAN DFPT permittivity and Born charges with their ground state (10 atoms, 200 k-points, further k-points of its own for the field's response): 6 s on 16 vCPUs (AMD EPYC).", "pydefect, image-charge correction: 1 s on 4 vCPUs (AMD EPYC).", "Its runs, timed or not, include those on its reference."]}}